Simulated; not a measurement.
{"formula": "BaNiCuAs2", "space_group": "I-4m2", "property": "surface energy and work function", "of": {"face": "(1 0 1)", "terminations": ["As, with Cu at 0.39 Å beneath it as cut", "As, with Ni at 0.39 Å beneath it as cut"]}, "method": {"name": "r²SCAN on a slab", "program": "dft", "known_error": "In our r²SCAN tests, work functions were 0.2 eV too low on average and up to 0.7 (37 faces of 16 crystals), and five elements' mean surface energies within 21% of measurement; compounds' are untested."}, "notes": ["The slab has no spin, so any moment that Ni would take up at the face is left out.", "The surface stress is rough: in our test on one face of a metal, it went from 0.8 to 1.9 N/m with the mesh and the thickness.", "The cut breaks 15.3 Ba–As (3.43 Å), 7.7 Ni–Cu (2.93 Å), 3.8 Cu–As (2.39 Å) and 3.8 Ni–As (2.39 Å) bonds per nm², for the two new faces together.", "The slab's two sides differ, so its energy and stress are their means, and any pair of numbers is in the order of the terminations.", "The slab is bare and stoichiometric. A learned potential (PET-OMat) chose its cut and starting positions, from which r²SCAN relaxed it, with its middle held. A reconstruction may have been missed, and no other thickness was tried."], "values": {"mean_surface_energy_J_per_m2": 0.72, "work_function_eV": [4.28, 4.27], "mean_tensile_surface_stress_averaged_over_directions_N_per_m": 1.1, "outer_atoms_move_out_from_slab_middle_A": [{"As": -0.04}, {"As": 0.07}]}, "structure": {"cell": {"a": 4.147, "c": 11.888}, "sites": [["Ba", "2a", 0, 0, 0], ["Ni", "2c", 0, 0.5, 0.25], ["Cu", "2d", 0, 0.5, 0.75], ["As", "4e", 0, 0, 0.3498]], "relaxed_in": "r²SCAN", "starting_structure": "a calculated one from the Alexandria database", "slab": {"atoms": 20, "thickness_A": 15.7, "surface_cell": {"a": 4.15, "b": 6.63, "gamma": 108.2}}}, "ground_state": {"method": "r²SCAN", "program": "dft", "energy_above_hull_meV_per_atom": 21, "magnetic_order": "none"}, "notes_on_the_results": {"notes": ["Another cut of this face gives 0.75 J/m², as the mean of its two sides."]}, "run_times": {"this_property": ["The learned potential PET-OMat, first guess at the structure, which DFT may not use (5 atoms): 10 s on 4 vCPUs (AMD EPYC).", "The learned potential PET-OMat, screening and relaxations of candidate slabs, 3 runs (at most 112 atoms): from 46 s (1 face) to 3.3 min (12 faces) on 16 vCPUs (AMD EPYC), summing to 4.9 min.", "r²SCAN relaxation in a fixed cell, 4 runs (cell with vacuum): from 70 s (30 atoms, 49 k-points, 5 steps) to 3.4 min (40 atoms, 30 k-points, 5 steps) on 16 vCPUs (Intel Xeon), summing to 9.4 min.", "r²SCAN single point, 6 runs: from 32 s (10 atoms, 1,071 k-points) to 4.2 min (40 atoms, 63 k-points, cell with vacuum) on 16 vCPUs, summing to 12 min.", "r²SCAN single point, 2 runs (5 atoms): 2.6 min (3,332 k-points) and 3.1 min (2,254 k-points) on 4 vCPUs (Intel Xeon).", "Together these used 7.5 vCPU-hours.", "These runs were for 4 cuts of its faces together."]}}